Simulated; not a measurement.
{"formula": "RbTiO(PO4)", "space_group": "Pna2_1", "property": "the elastic constants, and the bulk, shear and Young's moduli", "method": {"name": "small strains, starting from the crystal as relaxed in AM05", "program": "VASP 6.6.1", "run_in": "AM05", "as_run": ["VASP strained the relaxed crystal, in AM05."], "in_general": "The cell is strained slightly along each independent direction, its atoms are relaxed, and the elastic constants are read from the stresses, in the ground state's own method and magnetic order. The moduli are Hill's means for a dense polycrystal at 0 K. They say how a perfect crystal gives at first, and nothing of when it yields or breaks. Our DFT code, VASP or ABINIT gives the forces and stresses, and our own scripts fit the constants to them. Outside our DFT code they also relax the atoms, and they correct VASP's stress for its cutoff."}, "notes": ["VASP strained the relaxed crystal, in AM05."], "values": {"bulk_modulus_in_GPa": 81, "shear_modulus_in_GPa": 50, "Young's_modulus_in_GPa": 125}, "structure": {"cell": {"a": 13.016, "b": 6.535, "c": 10.59}, "sites": [["Rb", "4a", 0.1068, 0.1924, 0], ["Rb", "4a", 0.1191, 0.7817, 0.2505], ["Ti", "4a", 0.1289, 0.4983, 0.5671], ["Ti", "4a", 0.2465, 0.7624, 0.8163], ["P", "4a", 0.0005, 0.3371, 0.3111], ["P", "4a", 0.1798, 0.0027, 0.5592], ["O", "4a", 0.0147, 0.4828, 0.4231], ["O", "4a", 0.0144, 0.5359, 0.6882], ["O", "4a", 0.0956, 0.8003, 0.8332], ["O", "4a", 0.0976, 0.2039, 0.2898], ["O", "4a", 0.1138, 0.1933, 0.5876], ["O", "4a", 0.1137, 0.8129, 0.5295], ["O", "4a", 0.2207, 0.4563, 0.4299], ["O", "4a", 0.2225, 0.5524, 0.6818], ["O", "4a", 0.2491, 0.4593, 0.1734], ["O", "4a", 0.2494, 0.543, 0.9431]], "relaxed_in": "AM05", "starting_structure": "a measured one from the Crystallography Open Database"}, "notes_on_the_results": {"notes": ["Elastic constants in GPa (atoms relaxed under strains of about 1%, x along a and y in the plane of a and b): C₁₁ = 150, C₁₂ = 40.0, C₁₃ = 45.3, C₂₂ = 147, C₂₃ = 52.9, C₃₃ = 155, C₄₄ = 53.5, C₅₅ = 51.6, C₆₆ = 43.8.", "A polycrystal, by Hill's mean: bulk modulus 80.8 GPa, shear modulus 50.5 GPa, Young's modulus 125 GPa, Poisson's ratio 0.24."]}, "run_times": {"this_calculation": ["The learned potential PET-OMat, finite-difference Hessian to precondition DFT's relaxation, 7 runs (64 atoms): 20 to 52 s each on 4 vCPUs (AMD EPYC), summing to 5.5 min.", "VASP, AM05 relaxation in a fixed cell for the elastic constants, 7 runs (64 atoms, 24 k-points): from 63 min (6 steps) to 2.1 h (7 steps) on 32 vCPUs, summing to 11 h.", "Together these used 359 vCPU-hours."]}}